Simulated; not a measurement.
{"formula": "TiTaZn4", "space_group": "F-43m", "property": "relaxed structure and formation energy", "method": {"name": "r²SCAN", "program": "dft", "known_error": "On alloys and other crystals with few anions or none in our tests, it missed measured formation enthalpies by 0.05 eV per atom and volumes by 1.5% on average. Its competing phases and elements may have used any of our builds. Put on one zero, their energies agreed within 0.13 meV per atom in nine of ten, but about one magnetic run in fifty ended in another state."}, "notes": ["A learned potential took the relaxation's first steps, and DFT finished it. No distortion of lower symmetry was looked for, except any that an order of spins or orbitals brings, so the crystal may be unstable against one.", "The values with spin–orbit coupling rest on a further run, with no atom moved and the spins started along c. All the others leave it out.", "The hull is built from a list of measured and predicted phases of these elements, in the same method. Most of those were relaxed by a learned potential and then loosely by DFT, which in a few left the potential's cell as it was.", "In our tests the cohesive energies of 22 transition metals missed by 0.4 eV per atom on average, and a compound carries its elements' errors in proportion.", "The states at the Fermi level are averaged over about 0.1 eV.", "The formation energy is relative to ω-Ti (lower in r²SCAN than its usual form), bcc Ta and hcp Zn.", "Our list of phases has no other structure of this formula, so none was compared.", "r²SCAN can give a metal moments that are too large, or that the real one lacks, and can choose the wrong order."], "caution": "Some of these results are doubtful; see the notes after them.", "structure": {"cell": {"a": 7.054}, "sites": [["Ti", "4a", 0, 0, 0], ["Ta", "4c", 0.25, 0.25, 0.25], ["Zn", "16e", 0.6249, 0.6249, 0.6249]], "relaxed_in": "r²SCAN", "before_relaxation": {"source": "a calculated one from the Alexandria database", "space_group": "F-43m", "cell": {"a": 7.115}, "sites": [["Ti", "4a", 0, 0, 0], ["Ta", "4c", 0.25, 0.25, 0.25], ["Zn", "16e", 0.6251, 0.6251, 0.6251]]}}, "values": {"formation_energy_eV_per_atom": -0.167, "energy_above_hull_meV_per_atom": 58, "cohesive_energy_eV_per_atom": 3.26, "band_gap_eV": 0.0, "states_at_fermi_level_per_eV_per_atom": 0.5, "unenhanced_sommerfeld_coefficient_mJ_per_K2_per_mol_of_atoms": 1.19, "density_g_per_cm3": 9.28, "volume_Å3_per_atom": 14.62, "magnetic_order": "antiferromagnetic", "kind_of_order_is_decided_in_this_method": true, "net_moment_μB_per_formula_unit": 0.0, "formation_energy_with_spin_orbit_eV_per_atom": -0.167, "band_gap_with_spin_orbit_eV": 0.0, "states_at_fermi_level_with_spin_orbit_per_eV_per_atom": 0.51, "dimensions_of_bonding": 3, "is_polar": false, "nearest_neighbours_Å": {"Zn–Zn": 2.49, "Ta–Zn": 2.92, "Ti–Zn": 2.92}, "neighbours": {"Ti": "12 Zn at 2.92 Å and 4 Ta at 3.05 Å", "Ta": "12 Zn at 2.92 Å and 4 Ti at 3.05 Å", "Zn": "6 Zn (3 at 2.49 and 3 at 2.50 Å), 3 Ta at 2.92 Å and 3 Ti at 2.92 Å [icosahedron]"}, "lowest_mixture_of_other_formulas": [{"formula": "TaZn2", "space_group": "P6_3/mmc", "share_of_atoms": 0.5, "formation_energy_eV_per_atom": -0.16, "structure_is_from": "the Materials Project"}, {"formula": "TiZn2", "space_group": "P6_3/mmc", "share_of_atoms": 0.5, "formation_energy_eV_per_atom": -0.29, "structure_is_from": "the Materials Project"}], "energy_above_that_mixture_meV_per_atom": 58}, "notes_on_the_results": {"notes": ["In its magnetic order, a distortion strains the crystal by up to 0.8% and shifts atoms by up to 0.03 Å, which is averaged out in the structure that is given."]}, "run_times": {"relaxation_and_ground_state": ["The learned potential PET-MAD, first guess at the structure, which DFT may not use (6 atoms): 11 s on 4 vCPUs (AMD EPYC).", "r²SCAN single point, 9 runs: from 5 s (6 atoms, 8×8×8 k-mesh, light settings) to 30 s (12 atoms, 256 k-points, spin-polarised, light settings) on 4 vCPUs (AMD EPYC), summing to 2.2 min.", "r²SCAN single point, 5 runs (spin-polarised): from 12 s (12 atoms, 256 k-points, light settings) to 48 s (24 atoms, 128 k-points, light settings) on 16 vCPUs (AMD EPYC), summing to 2.2 min.", "r²SCAN relaxation (6 atoms, 432 k-points, spin-polarised, 4 steps): 14 s on 4 vCPUs (AMD EPYC).", "r²SCAN relaxation, 3 runs (spin-polarised, 5 steps): from 16 s (12 atoms, 256 k-points) to 35 s (24 atoms, 108 k-points) on 16 vCPUs (AMD EPYC), summing to 77 s.", "r²SCAN single point with band energies (12 atoms, 500 k-points, bands at 150 k-points, spin-polarised): 26 s on 16 vCPUs (AMD EPYC).", "r²SCAN single point with density of states (12 atoms, 108 k-points, 864-point k-mesh for the density of states, spin-polarised): 14 s on 16 vCPUs (AMD EPYC).", "r²SCAN+SOC single point with density of states (12 atoms, 108 k-points, 864-point k-mesh for the density of states): 53 s on 16 vCPUs (AMD EPYC).", "Together these used 91 vCPU-minutes."]}}